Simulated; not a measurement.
{"formula": "CaEuPBr", "space_group": "R3m", "property": "magnetic ground state among collinear orders", "method": {"name": "r²SCAN+rVV10", "program": "dft", "known_error": "On compounds whose moments are Eu's in our tests, it told rightly whether a magnet has a net moment or is an antiferromagnet in 40 of 65, gave a net moment to 25 of the 51 antiferromagnets, and gave moments to all 6 that have no magnetic order. Its competing phases and elements may have used any of our builds. Put on one zero, their energies agreed within 0.13 meV per atom in nine of ten, but about one magnetic run in fifty ended in another state."}, "notes": ["The moments are spins alone, and a site's is that within a sphere whose radius is about 0.4 of its atom's shortest bond.", "The polarisation is averaged over about 0.1 eV.", "r²SCAN can make the volume of a compound of divalent Eu 5% too small."], "caution": "Some of these results are doubtful; see the notes after them.", "values": {"magnetic_order": "ferromagnetic", "kind_of_order_is_decided_in_this_method": false, "net_moment_μB_per_formula_unit": 7.0, "magnetisation_T": 0.74, "site_moments_μB": {"Eu": 6.81, "P": -0.06}, "spin_polarisation_at_fermi_level_percent": 99, "whole_band_gap_of_the_insulating_spin_eV": 1.79, "list_of_orders": [{"order": "parallel spins", "energy_meV_per_magnetic_atom": 0}, {"order": "spins opposed in none of the Eu–Eu pairs at 4.25 Å, none at 7.36 Å and all at 7.48 Å", "energy_meV_per_magnetic_atom": 2.6}, {"order": "spins opposed in 1/3 of the Eu–Eu pairs at 4.25 Å, 2/3 at 7.36 Å and 1/3 at 7.48 Å", "energy_meV_per_magnetic_atom": 8.9}, {"order": "spins opposed in 2/3 of the Eu–Eu pairs at 4.25 Å, 2/3 at 7.36 Å and 2/3 at 7.48 Å", "energy_meV_per_magnetic_atom": 14.6}]}, "structure": {"cell": {"a": 4.25, "c": 21.191}, "sites": [["Ca", "3a", 0, 0, 0], ["Eu", "3a", 0, 0, 0.4736], ["P", "3a", 0, 0, 0.7343], ["Br", "3a", 0, 0, 0.239]], "relaxed_in": "r²SCAN+rVV10", "starting_structure": "a calculated one from the Open Quantum Materials Database"}, "ground_state": {"method": "r²SCAN+rVV10", "program": "dft", "energy_above_hull_meV_per_atom": 8}, "notes_on_the_results": {"notes": ["By their coarse meshes of k-points, the list's energies can be several meV off.", "The magnetic order is undecided, since the lowest states are too close to rank with confidence. One of them has opposed spins and no net moment, and the values are for another.", "This is the lowest state found from six collinear starts. The list's distances and energies, per Eu, are from rougher runs with fewer k-points, on the structure relaxed from parallel spins. With the full k-points, and relaxed only where that promised a gain, the best other state lies 2.5 meV per Eu higher. The list leaves out further states, from +15.1 up.", "It is a half-metal, with its gap in the minority spin. r²SCAN puts europium's filled 4f states too high, which often closes a gap, and then makes its magnetic order and spin polarisation unreliable. In that functional the crystal's electrons nearly fill whole bands, so the real one may well be a semiconductor.", "r²SCAN+rVV10 can choose the wrong magnetic order in a metal."]}}